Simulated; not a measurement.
{"formula": "K2Cd(SeO4)2·2H2O", "space_group": "P-1", "property": "orbital make-up of the electronic states", "method": {"name": "r²SCAN, with Löwdin's projections of the states", "program": "our DFT code", "known_error": "In our tests on 61 crystals, our DFT code and VASP agreed within 0.05 eV on a centre and 1 point on a share nine times in ten, but another choice of orbitals often changes a share by 10 to 60% of itself, and typically moves a centre by 0.1 eV, or by 0.3 for an early metal's d and 0.7 for a metal's p."}, "notes": ["Our DFT code projects the states on free atoms' orbitals, made orthogonal by Löwdin's method, and our own script averages over energy, so counts and shares are approximate.", "A shell's centre is the mean energy of the middle 80% of its filled states, over all its element's atoms, and its marks are the means around their 10% and 90% points. Its count includes its share of the bonds, so a formally empty shell has one too.", "What a shell has below the lowest energy that is counted, as in the 2s bands of N, O and F, is left out, so its count can be short.", "In our tests against measurement (in arXiv:1505.05245 and arXiv:2007.11150), r²SCAN put the d states of Zn and Cd 1.6 to 3.2 eV too high.", "Energies are from the valence-band top, and states are counted down to −12 eV, or −17 for K 3p and Cd 4d. A shell may have gaps between its marks, so its centre is a mean and needn't be a level. Weight in a distant band can pull a mark far out, and the centre too.", "The shares of the highest filled and the lowest empty state are means over any states that are degenerate with them. Those within 0.3 eV can differ, since a flatter band nearby can outweigh that state.", "These states are calculated without spin–orbit coupling, which would split Se 4p.", "The remaining notes are on the crystal's structure and ground state.", "The gap in r²SCAN is typically 20 to 30% too narrow, by our tests."], "caution": "Some of these results are doubtful; see the notes after them.", "structure": {"cell": {"a": 6.593, "b": 7.529, "c": 11.42, "alpha": 72.03, "beta": 74.6, "gamma": 69.99}, "sites": [["K", "2i", 0.1993, 0.2502, 0.0977], ["K", "2i", 0.2677, 0.7337, 0.4228], ["Cd", "2i", 0.2489, 0.0297, 0.7515], ["H", "2i", 0.1758, 0.4271, 0.7099], ["H", "2i", 0.3053, 0.6297, 0.8413], ["H", "2i", 0.3456, 0.6887, 0.6972], ["H", "2i", 0.3641, 0.3357, 0.7918], ["Se", "2i", 0.2614, 0.769, 0.0749], ["Se", "2i", 0.2621, 0.235, 0.4162], ["O", "2i", 0.043, 0.4009, 0.3721], ["O", "2i", 0.1244, 0.8757, 0.1916], ["O", "2i", 0.1221, 0.6501, 0.0463], ["O", "2i", 0.1867, 0.0918, 0.5523], ["O", "2i", 0.2357, 0.7191, 0.7716], ["O", "2i", 0.3082, 0.32, 0.7248], ["O", "2i", 0.316, 0.9432, 0.9512], ["O", "2i", 0.3758, 0.0962, 0.3142], ["O", "2i", 0.4402, 0.3365, 0.426], ["O", "2i", 0.4984, 0.6251, 0.1129]], "relaxed_in": "r²SCAN", "starting_structure": "a measured one from the Crystallography Open Database"}, "values": {"filled_shells": {"K 3p": {"electrons_per_atom": 6.0, "centre_eV": -10.62, "lower_mark_eV": -10.7, "upper_mark_eV": -10.5}, "Cd 4d": {"electrons_per_atom": 9.9, "centre_eV": -5.7, "lower_mark_eV": -6.5, "upper_mark_eV": -3.7}, "H 1s": {"electrons_per_atom": 0.4, "centre_eV": -6.85, "lower_mark_eV": -7.9, "upper_mark_eV": -3.9}, "Se 4p": {"electrons_per_atom": 1.4, "centre_eV": -4.94, "lower_mark_eV": -6.1, "upper_mark_eV": -3.2}, "O 2p": {"electrons_per_atom": 5.0, "centre_eV": -2.25, "lower_mark_eV": -6.3, "upper_mark_eV": -0.3}}, "shares_within_0.3_eV_of_the_valence_band_top_percent": {"O 2p": 96, "Cd 4d": 2, "the rest": 1}, "shares_within_0.3_eV_of_the_conduction_band_bottom_percent": {"O 2p": 22, "H 1s": 4, "the rest": 74}, "shares_of_the_highest_filled_state_percent": {"O 2p": 94, "Cd 4d": 5, "the rest": 1}, "shares_of_the_lowest_empty_state_percent": {"O 2p": 19, "H 1s": 4, "the rest": 77}}, "ground_state": {"method": "r²SCAN", "program": "our DFT code", "energy_above_hull_meV_per_atom": 0, "magnetic_order": "none"}, "notes_on_the_results": {"notes": ["The highest energy at which K 3p holds most of the states is −10.54 eV, and the next band begins 1.05 eV above that.", "The rest of the states lies in shells that aren't named, such as most elements' outer s, or in no orbital, as between the atoms. At the conduction-band bottom it is so large that the named shells are a poor description. Most metals' empty p shells aren't projected on, so their neighbours' counts and shares take in part of that weight."]}, "run_times": {"this_property": ["Our DFT code, r²SCAN single point with density of states (38 atoms, 48 k-points, 432-point k-mesh for the density of states): 2.1 min on 16 vCPUs (AMD EPYC)."]}}